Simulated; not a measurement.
{"formula": "CaScF5", "space_group": "Immm", "property": "relaxed structure and formation energy", "method": {"name": "r²SCAN", "program": "dft", "known_error": "On oxides and halides in our tests, it missed measured formation enthalpies by 0.07 eV per atom and volumes by 1% on average. Its competing phases and elements may have used any of our builds. Put on one zero, their energies agreed within 0.13 meV per atom in nine of ten, but about one magnetic run in fifty ended in another state."}, "notes": ["A learned potential took the relaxation's first steps, and DFT finished it. No distortion of lower symmetry was looked for, except any that an order of spins or orbitals brings, so the crystal may be unstable against one.", "The hull is built from a list of measured and predicted phases of these elements, in the same method. Most of those were relaxed by a learned potential and then loosely by DFT, which in a few left the potential's cell as it was.", "In our tests the cohesive energies of 22 transition metals missed by 0.4 eV per atom on average, and a compound carries its elements' errors in proportion.", "A label such as F1 counts that element's sites, in the structure's order.", "The formation energy is relative to fcc Ca, hcp Sc (ferromagnetic in r²SCAN, unlike the real metal; the moments lower that metal by about 40 meV per Sc atom) and F₂ molecules.", "Our list of phases has no other structure of this formula, so none was compared.", "The gap of a halide in r²SCAN is typically 25 to 35% too narrow, by our tests."], "structure": {"cell": {"a": 3.984, "b": 6.712, "c": 8.342}, "sites": [["Ca", "2a", 0, 0, 0], ["Sc", "2c", 0.5, 0.5, 0], ["F", "2d", 0.5, 0, 0.5], ["F", "4h", 0, 0.3028, 0.5], ["F", "4i", 0, 0, 0.2619]], "relaxed_in": "r²SCAN", "before_relaxation": {"source": "a calculated one from the Alexandria database", "space_group": "Immm", "cell": {"a": 4.022, "b": 6.829, "c": 8.399}, "sites": [["Ca", "2a", 0, 0, 0], ["Sc", "2c", 0.5, 0.5, 0], ["F", "2d", 0.5, 0, 0.5], ["F", "4h", 0, 0.3016, 0.5], ["F", "4i", 0, 0, 0.2617]]}}, "values": {"formation_energy_eV_per_atom": -4.195, "energy_above_hull_meV_per_atom": 56, "cohesive_energy_eV_per_atom": 5.7, "band_gap_eV": 7.23, "gap_is_direct": true, "least_direct_gap_eV": 7.23, "density_g_per_cm3": 2.68, "volume_Å3_per_atom": 15.93, "magnetic_order": "none", "dimensions_of_bonding": 3, "is_polar": false, "nearest_neighbours_Å": {"Sc–F": 1.99, "Ca–F": 2.18}, "neighbours": {"Ca": "6 F (2 at 2.18 and 4 at 2.39 Å) [CaF₆ octahedron, angles 67 to 113°]", "Sc": "6 F (4 at 1.99 and 2 at 2.03 Å) [ScF₆ octahedron]", "F1": "2 Sc at 1.99 Å (180° apart)", "F2": "1 Sc at 2.03 Å and 2 Ca at 2.39 Å", "F3": "1 Sc at 1.99 Å and 1 Ca at 2.18 Å"}, "shortest_distances_of_other_pairs_Å": {"Ca–Sc": 3.9, "Ca–Ca": 3.98, "Sc–Sc": 3.98}, "lowest_mixture_of_other_formulas": [{"formula": "ScF3", "space_group": "Pm-3m", "share_of_atoms": 0.571, "formation_energy_eV_per_atom": -4.256, "structure_is_from": "the Materials Project"}, {"formula": "CaF2", "space_group": "Fm-3m", "share_of_atoms": 0.429, "formation_energy_eV_per_atom": -4.245, "structure_is_from": "the Materials Project"}], "energy_above_that_mixture_meV_per_atom": 56}, "notes_on_the_results": {"notes": ["Through its 6 F, Ca shares edges with 2 Ca, and corners with 6 Sc. Through its 6 F, Sc shares corners with 6 Ca and 2 Sc (Sc–F–Sc 180°).", "No moments survive from a start with parallel spins.", "The band gap is direct, at Γ."]}, "run_times": {"relaxation_and_ground_state": ["The learned potential PET-MAD, first guess at the structure, which DFT may not use (7 atoms): 16 s on 4 vCPUs (AMD EPYC).", "r²SCAN single point, 2 runs (7 atoms): 9 s (360 k-points) and 10 s (96 k-points, spin-polarised) on 4 vCPUs (AMD EPYC).", "r²SCAN relaxation (7 atoms, 96 k-points, 4 steps): 8 s on 4 vCPUs (AMD EPYC).", "r²SCAN single point with band energies, 2 runs (7 atoms, 96 k-points): 6 s (bands at 20 k-points) and 11 s (bands at 117 k-points) on 4 vCPUs (AMD EPYC).", "Together these used 4.0 vCPU-minutes."]}}